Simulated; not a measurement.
{"formula": "CoMnTe", "space_group": "Cmcm", "property": "altermagnetism and spin splitting", "method": {"name": "r²SCAN+rVV10", "program": "dft", "known_error": "Its classing of a given order agreed with a second analysis for all 137 antiferromagnets in our tests, so it is as sure as the calculated order and structure."}, "notes": ["These values belong to the calculated collinear order, which may well not be the real one, and another order would have others.", "In the calculated order, spins are opposed in all of the Co–Mn pairs at 2.50 Å and in all of the Co–Co pairs at 2.52 Å. The real crystal's pattern can be another.", "The values leave out spin–orbit coupling.", "The remaining notes are on the crystal's structure and ground state.", "r²SCAN+rVV10 can give a metal moments that are too large, or that the real one lacks, and can choose the wrong order.", "r²SCAN's large moments on Mn made several metals' volumes over 5% too large in our tests."], "caution": "The crystal's structure or ground state is in some doubt; see the notes after the results.", "values": {"is_altermagnet": false, "largest_spin_moment_within_a_sphere_μB": 3.46}, "structure": {"cell": {"a": 3.492, "b": 17.252, "c": 3.789}, "sites": [["Co", "4c", 0, 0.048, 0.25], ["Mn", "4c", 0, 0.4442, 0.25], ["Te", "4c", 0, 0.6616, 0.25]], "relaxed_in": "r²SCAN+rVV10", "starting_structure": "a calculated one from the Alexandria database"}, "ground_state": {"method": "r²SCAN+rVV10", "program": "dft", "energy_above_hull_meV_per_atom": 305, "magnetic_order": "antiferromagnetic", "kind_of_order_is_decided_in_this_method": false}, "notes_on_the_results": {"notes": ["It isn't an altermagnet, since a translation takes one spin's atoms to the other's, which makes the two spins' bands the same at every k-point. None of the orders that were searched is one.", "The remaining notes are on the crystal's structure and ground state.", "Started from a learned potential's guess instead, DFT relaxes the crystal into another form, with space group Cmcm and 19.49 Å³ per atom, which is 38 meV per atom lower.", "Another structure of this formula, one from the Materials Project in space group F-43m, lies 90 meV per atom below the crystal."]}}